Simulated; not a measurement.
{"formula": "Ca2Ir4InSn3", "space_group": "P-4m2", "property": "Mössbauer parameters", "of": {"nucleus": "193Ir"}, "method": {"name": "r²SCAN", "program": "dft", "known_error": "These runs use's own PAW data, which differ from the ground state's."}, "notes": ["Spin–orbit coupling is left out, which can move the gradients at and beside Ir, In and Sn. In our tests it moved some heavy elements' by next to nothing, and Bi's in Bi₂Se₃ by over half."], "values": {"sites": {"Ir1": {"isomer_shift_mm_per_s": -0.79, "quadrupole_splitting_mm_per_s": 1.84, "Vzz_1e21_V_per_m2": 11.9, "asymmetry": 0, "Vzz_axis": "along c"}, "Ir2": {"isomer_shift_mm_per_s": -0.82, "quadrupole_splitting_mm_per_s": 1.88, "Vzz_1e21_V_per_m2": 12.2, "asymmetry": 0, "Vzz_axis": "along c"}, "Ir3": {"isomer_shift_mm_per_s": 0.42, "quadrupole_splitting_mm_per_s": -1.97, "Vzz_1e21_V_per_m2": -12.4, "asymmetry": 0.42, "Vzz_axis": "along c (towards a neighbouring Sn)"}}, "mean_isomer_shift_mm_per_s": -0.19}, "structure": {"cell": {"a": 4.385, "c": 11.12}, "sites": [["Ca", "2g", 0, 0.5, 0.2413], ["Ir", "1a", 0, 0, 0], ["Ir", "1b", 0.5, 0.5, 0], ["Ir", "2g", 0, 0.5, 0.6378], ["In", "1c", 0.5, 0.5, 0.5], ["Sn", "1d", 0, 0, 0.5], ["Sn", "2g", 0, 0.5, 0.8708]], "relaxed_in": "r²SCAN", "starting_structure": "a calculated one from the Alexandria database"}, "ground_state": {"method": "r²SCAN", "program": "dft", "energy_above_hull_meV_per_atom": 36, "magnetic_order": "none"}, "notes_on_the_results": {"notes": ["The parameters are for atoms at rest. Velocities are for the γ ray of 73 keV. The splitting has the sign of eQVzz, for the ground level's tabulated quadrupole moment Q of +751 mb (Stone, IAEA, INDC(NDS)-0833, 2021). A site's number counts its element's sites in the structure's order.", "By Löwdin's projections in the DFT code, Ir1's d orbitals hold 8.22 electrons, and dxy + dx²−y² − (dxz + dyz)/2 − dz² is −0.20, with z along the axis of Vzz; Ir2's d orbitals hold 8.23 electrons, and dxy + dx²−y² − (dxz + dyz)/2 − dz² is −0.20, with z along the axis of Vzz; Ir3's d orbitals hold 8.33 electrons, and dxy + dx²−y² − (dxz + dyz)/2 − dz² is +0.10, with z along the axis of Vzz. These counts move charge from anions to cations, so they compare only between sites with like neighbours, and to about 0.03 electron. A positive imbalance makes Vzz more positive, but uneven p orbitals, which aren't counted, often outweigh it.", "The isomer shift is against Ir metal, from the density at the nucleus by a straight line that is fitted to the measured shifts of 7 sites. So few sites make the known error itself unsure, and five of them are complex ions, which we calculated in salts of our own choice."]}, "run_times": {"this_property": ["r²SCAN single point with electric field gradients (10 atoms, 1,960 k-points): 3.8 min on 4 vCPUs (Intel Xeon).", "r²SCAN single point with electric field gradients on a coarser k-mesh as a check (10 atoms, 800 k-points): 62 s on 4 vCPUs (Intel Xeon).", "r²SCAN single point (10 atoms, 384 k-points): 47 s on 4 vCPUs (AMD EPYC).", "Together these used 22 vCPU-minutes."]}}